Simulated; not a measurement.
{"formula": "Ga4TiO8", "space_group": "C2/m", "property": "point defect", "of": {"defect": "Ga on Ti's site"}, "method": {"name": "HSE06 supercell at one k-point, with the atoms held where r²SCAN left them after a search in PBEsol, and corrected for its size", "program": "VASP 6.6.1, with our DFT code for the band gap and the permittivities, and pydefect 0.10.1 for the correction", "known_error": "This sort of defect wasn't checked systematically, but donors' levels deeper than 0.1 eV were 0.3 eV from measured ones on average, and anion vacancies' 0.5 eV; it binds localised holes less deeply than our study in r²SCAN, by up to 2 eV in the widest gaps."}, "notes": ["Charges from +1 to −1 were calculated, in a supercell of 65 atoms whose images lie 9.5 Å apart. There, at one mean-value k-point, away from Γ, VASP relaxed nine defect structures with PBEsol, and then, with r²SCAN, the best at each charge that the defect held. A relaxation stops, often at its first step in the second functional, once it is predicted to gain under 4 meV more in the first or 8 meV in the second, and that gain is counted. One that runs out of steps may have up to 50 meV left. The size correction (after Kumagai and Oba) uses a static permittivity of 10 to 79 by axis.", "This Ga has no valence electron left to give once the defect's charge is −1, so at +1 the further holes are on the host's atoms. Only the nearest neighbours are listed, so longer bonds may be left out.", "In such a compound of Ti, HSE06's gap may be too wide as well as too narrow, and the levels' depths err with it.", "The remaining notes are on the crystal's structure and ground state.", "The gap in r²SCAN is typically 20 to 30% too narrow, by our tests."], "caution": "Some of these results are doubtful; see the notes after them.", "structure": {"cell": {"a": 12.234, "b": 3.023, "c": 9.495, "beta": 124.29}, "sites": [["Ga", "4i", 0.2402, 0, 0.6362], ["Ga", "4i", 0.4642, 0, 0.2877], ["Ti", "2a", 0, 0, 0], ["O", "4i", 0.1076, 0, 0.6891], ["O", "4i", 0.1657, 0, 0.2202], ["O", "4i", 0.3547, 0, 0.5406], ["O", "4i", 0.4428, 0, 0.0794]], "relaxed_in": "r²SCAN", "starting_structure": "a calculated one from the Materials Project"}, "values": {"host_band_gap_eV": 4.26, "stable_charges": [1, -1], "further_charges_may_be_stable": true, "transition_levels": [{"charges": "+1/-1", "above_valence_band_eV": 0.85, "below_conduction_band_eV": 3.41}]}, "ground_state": {"method": "r²SCAN", "program": "our DFT code", "energy_above_hull_meV_per_atom": 5, "magnetic_order": "none"}, "notes_on_the_results": {"notes": ["VASP then ran HSE06 on four of the defect's structures and on the perfect cell, with the atoms held. Those are the states that were stable in r²SCAN or might become so, and the hybrid hasn't tested any other charge. The valence-band top is the perfect cell's highest level, moved by r²SCAN's step from its k-point to the true top, and the gap of 4.3 eV is HSE06's by our DFT code.", "As the Fermi level rises through the gap, the defect's charge goes from +1 to −1. (+1/−1) lies 0.85 eV above the valence-band top and 3.41 eV below the conduction-band bottom. It takes more than one electron at once, but there the charge 0 lies 0.02 eV higher, so near that a negative U isn't shown.", "Counting from the valence-band top, the study from r²SCAN's energies, in the same gap, has (+1/0) unsettled at 0.25 eV; (0/−1) at 1.22 eV. That study's energy at a charge of 0 isn't plain r²SCAN's, whose self-interaction tends to spread a carrier. The trapped hole's energy is taken from its orbital, as calculated in the same structure without that carrier.", "At a charge of −1, it has 6 O at 1.91 to 2.03 Å, where Ti had 6 O at 1.92 to 1.98 Å. At a charge of +1, it has 6 O at 1.82 to 2.10 Å, where Ti had 6 O at 1.92 to 1.98 Å, and lies 0.3 Å off the site, and one O atom has moved 0.8 Å off its site, and two O have formed a bond of 1.54 Å.", "At a charge of +1, HSE06 leaves a force of 1.0 eV/Å, net of any in the perfect cell, on an atom, so that state might gain up to some tenths of an eV by relaxing. With self-interaction taken out, the study in r²SCAN traps a hole 1.22 eV from the valence-band top, at a charge of 0. Methods can differ by half an eV or more on such a carrier, even on one structure."]}, "run_times": {"this_property": ["Our DFT code, r²SCAN single point (13 atoms, 81 k-points): 9 s on 4 vCPUs (AMD EPYC).", "Our DFT code, HSE06 single point with band energies (13 atoms, 81 k-points, bands at 1 k-point): 51 s on 16 vCPUs (AMD EPYC).", "Our DFT code, r²SCAN single point with band energies (13 atoms, 135 k-points, bands at 4 k-points): 10 s on 4 vCPUs (AMD EPYC).", "Our DFT code, r²SCAN DFPT Γ-point phonons, permittivity and Born charges with their ground state (13 atoms, 81 k-points, further k-points of its own for the field's response): 31 s on 16 vCPUs (AMD EPYC).", "Our DFT code, r²SCAN DFPT Γ-point phonons with their ground state (13 atoms, 240 k-points): 30 s on 16 vCPUs (AMD EPYC).", "pydefect, finite-size charge corrections, 18 runs: 2 to 4 s each on 4 vCPUs (AMD EPYC), summing to 55 s.", "Its runs, timed or not, include those on the perfect crystal, and the semilocal search for the defect's structures."]}}